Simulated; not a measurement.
{"material": "amorphous SiO₂/largely crystalline HfO₂ with an oxide layer of 50% Sm and 50% Sr", "family": "dipole layers between amorphous silica and largely crystalline hafnia", "design": {"dopant": "Sm", "codopant": "Sr", "share": 50}, "added_cations_1e14_per_cm2": {"Sm": 3.63, "Sr": 3.63}, "method": "Learned potentials made this structure. NEP89 quenched the two films, and PET-MAD relaxed them, and then, with every mass set to 25 u, melted the middle of the stack at 5000 K, held it at 3200 K for 4.5 ps, cooled it to 1400 K in 9 ps and then to 100 K, and relaxed it. r²SCAN in our DFT code at 500 eV (PAW, Γ point, dipole correction) then relaxed it for up to 12 steps, towards 0.12 eV/Å. Atoms tagged 0 stayed where the potentials put them, and those tagged 2 moved as one body. The undoped stacks' and crystalline oxides' values were calculated beforehand in our DFT code, with the same PAW files. A threshold shift is the vacuum step of a blank, which is the same stack with a layer of HfO₂, less this stack's. The learned potential is poor for open 4f shells, so it melted Y in place of Sm, and only the DFT relaxation tells the two apart. There Sm is trivalent, with its 4f electrons held in the core, so their levels are left out of the gap.", "check_against_measurements": {"summary": "This method missed its check against measured shifts twice. At first, against the stack with no layer, only three of La, Al, Y, Mg and Sc had the right sign, where four were asked. The blank was brought in after that, and Ti, Ta, Sr and three lanthanides were tried, the last with Y standing in for them in the melt. Differences between layers were then 0.32 V off (root mean square), where 0.25 was allowed and predicting no change gives 0.44. Against the blank, ten of the 11 shifts were too negative, and two of the three measured as positive weren't reproduced. The most negative shift was about twice the largest reported for it, and for the four new elements with negative measured shifts, differences were no better than predicting none. So the check supports a large change's direction, and not its size. Most measured doses are unknown, and two values are inferred from abstracts. The other elements, and the gap, thickness and energy, are unchecked.", "properties": {"threshold shift": {"bar": "missed, with differences between layers 0.32 V off, where 0.25 was allowed and predicting no change gives 0.44, and two of three measured positive shifts not reproduced", "least_change_taken_as_resolved": "0.75 V"}}}, "limits": "There is no silicon channel, gate metal or fixed charge, and the layer was put at the interface by hand. The potentials have no explicit long-range electrostatics. PET-MAD's energies favour large dipoles more than r²SCAN's do, so it probably exaggerates differences between layers. The slab's free faces can set its gap. The melt's height is fixed by an assumed volume for each oxide, which the added thickness mostly repeats.", "caution": "Some of these results are doubtful; see the notes after them.", "zero_of_the_shifts": "The blank only adds HfO₂ to HfO₂, which should shift nothing, yet its vacuum step lies 0.26 ± 0.05 V from that of the stack with no layer, for an unknown cause. So the zero of these shifts is unsure by about that much, and those from the blank were mostly more negative than the measured ones.", "cells": 128, "threshold_shift_V": {"mean": -0.923, "standard_error": 0.067}, "added_thickness_angstrom": {"mean": 2.667, "standard_error": 0.024}, "slab_gap_r2SCAN_plus_HSE06_opening_eV": {"mean": 4.842, "standard_error": 0.038}, "energy_per_cation_from_crystalline_oxide_eV": {"mean": -0.697, "standard_error": 0.027}, "single_cells_shifts_V": [0.11, -1.05, -2.63, -2.23, -1.12, -0.82, -2.15, -1.05, 0.04, -0.19, -1.79, -1.01, -1.2, -1.18, -1.52, -1.03, -0.48, -0.28, 0.66, -1.92, -1.69, -1.75, -1.08, -0.95, -1.29, -1.16, -0.23, -1.54, -0.61, -1.78, -0.62, -1.98, -1.94, -0.79, 0.72, -1.24, -1.65, -0.93, -1.43, 0.22, 0.04, 0.86, -1.13, -1.76, -1.41, -1.25, 0.23, -0.02, -1.08, -1.6, -2.69, 0.27, -1.2, -0.85, -0.9, -0.94, -2.23, -0.95, -0.72, -0.73, -0.41, -1.23, -0.44, -0.78, -2.03, -1.01, -1.35, -0.75, -1.64, -0.18, -1.68, -0.97, 0.03, -0.89, -1.63, -2.4, -1.26, -0.29, -1.13, 0.21, -1.81, -0.67, -1.25, -1.95, -0.69, -0.67, -1.27, -1.29, -1.68, -1.13, -0.59, -1.53, -1.13, 0.12, -1.74, -1.33, -1.31, -0.46, -0.37, -1.05, -0.62, -1.07, 0.23, -0.59, 0.22, -0.39, 0.04, -0.32, -0.44, -1.82, 0.53, -0.79, -1.17, -1.2, -2.74, 0.17, -0.3, -1.05, -0.65, -0.01, -0.14, 0.42, 0.6, -1.72, -0.81, -0.06, -1.28, -1.02], "report": "Means over 128 cells, each ± its standard error. Learned potentials melted, quenched and relaxed them, and r²SCAN relaxed their middles further.\nThreshold shift from the blank: −0.92 ± 0.07 V. Single cells scatter by 0.76 V, with quartiles of −1.36, −1.01 and −0.41 V.\nThat is a dipole of −0.34 ± 0.02 D for each added cation, counted positive where the hafnia's side is positive.\nFrom the stack with no layer, the shift would be −0.66 ± 0.07 V. The check against measurements didn't settle which zero is better.\nFormal ionic charges on the same atoms, with no electronic screening, would give −1.16 ± 0.31 V from the blank.\nIn 4 of the cells, HSE06 at fixed atoms moves the shift by −0.02 ± 0.03 V. That isn't included.\nNo measured shift was compared for Sm.\nMeasured with Sr alone, in other stacks: the most negative of five caps of unknown dose (Kirsch et al., Applied Physics Letters, 2008), whose shifts were 0.25 to 0.6 V in size (Sivasubramani et al., VLSI Symposium 2007).\nSm: effective coordination number 5.4, with Sm–O bonds of 2.33 Å. Of its oxygens, 47% also bind Si and 58% Hf. Its depths have a standard deviation of 1.9 Å.\nSr: effective coordination number 5.1, with Sr–O bonds of 2.53 Å. Of its oxygens, 55% also bind Si and 50% Hf. Its depths have a standard deviation of 2.3 Å.\nAgainst the stack with no layer, Si–O–Si bridges change by −2.1 ± 0.2 a cell, and oxygens on just one Si by +4.4 ± 0.3. Against the blank, whose HfO₂ itself opens about two bridges, they change by −0.1 ± 0.2 and +0.3 ± 0.4.\nThickness added to the stack with no layer: +2.67 ± 0.02 Å. The melt was held 2.70 Å taller, by an assumed 37.2 Å³ for each added cation with its oxygen, so this thickness mostly repeats an input.\nGap of the whole slab: 4.84 ± 0.04 eV, against 5.09 in the blank. It is r²SCAN's mean of 3.86 eV, plus the 0.99 eV that HSE06 adds in 4 of the cells.\nIn r²SCAN the highest filled state lies 94% on O, with 25% in the two unmelted outer layers. In r²SCAN the lowest empty state lies 55% on O, 27% on Hf, 9% on Si, with 52% in the two unmelted outer layers. A state's shares are as our DFT code divides it among the atoms, and another division would give other shares.\nEnergy to take in a cation from Sm₂O₃ (space group 206, relaxed in r²SCAN in VASP) and SrO (space group 225, relaxed in r²SCAN in VASP): −0.70 ± 0.03 eV. It includes what the fast quench leaves in the glass.\nThe learned potential is poor for open 4f shells, so it melted Y in place of Sm, and only the DFT relaxation tells the two apart. There Sm is trivalent, with its 4f electrons held in the core, so their levels are left out of the gap.\nr²SCAN's root mean square force on the melted atoms was 0.46 eV/Å before it relaxed them. The largest force left in a cell has a median of 0.11 eV/Å, and is at most 2.05.", "notes_on_the_results": {"known_limit": "Where our DFT code holds a lanthanide's 4f shell in the core, it uses pslibrary's PAW files with an added f projector. That projector was set by agreement with VASP, so a repeat in VASP isn't wholly independent. "}, "run_times": ["melt and quench of 2 cells with the learned potential PET-MAD, 64 runs (162 atoms): 2,085 to 5,682 s each on 4 vCPUs (AMD EPYC, Intel Xeon).", "r²SCAN relaxation in our DFT code, 128 runs (162 atoms): 158 to 825 s each on 16 vCPUs (AMD EPYC, Intel Xeon).", "HSE06 single point in our DFT code, 4 runs (162 atoms): 717 to 1,024 s each on 16 vCPUs (Intel Xeon)."]}